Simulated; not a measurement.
{"formula": "TaNb2O7F", "space_group": "Cmmm", "property": "effective masses", "method": {"name": "r²SCAN without spin–orbit coupling or phonons, as the bare bands' conductivity masses, averaged over each edge's carriers at 300 K", "program": "The DFT code and BoltzTraP2 26.3.1", "known_error": "In our tests against HSE06 with spin–orbit coupling, r²SCAN's mean masses were 8% off for the electrons of 12 semiconductors and 13% off for the holes of nine, which were mostly too light."}, "notes": ["A carrier's mass is the harmonic mean over directions.", "The distance to the next band is the least at one k-point, among the states within 0.1 eV of the edge.", "Coordinates of k are in the reciprocal axes of the conventional cell.", "The remaining notes are on the crystal's structure and ground state.", "The gap in r²SCAN is typically 20 to 30% too narrow, by our tests."], "structure": {"cell": {"a": 6.454, "b": 10.718, "c": 3.841}, "sites": [["Ta", "2a", 0, 0, 0], ["Nb", "4i", 0, 0.3018, 0], ["O", "2d", 0, 0, 0.5], ["O", "4j", 0, 0.315, 0.5], ["O", "8p", 0.1911, 0.1461, 0], ["F", "2b", 0.5, 0, 0]], "relaxed_in": "r²SCAN", "starting_structure": "a calculated one, made by putting other elements into a structure from the Materials Project or the Crystallography Open Database and relaxing it with the learned potential PET-OMat"}, "values": {"electron_mass_mₑ": 0.66, "electron_masses_by_direction_mₑ": {"along c": 0.3, "along a": 1.1, "along b": 3.4}, "electron_density_of_states_mass_mₑ": 2.4, "effective_density_of_conduction_states_at_300_K_per_cm3": 9.5e+19, "conduction_bottom_at": "near k = (0.31, 0.98, 0)", "distance_to_the_next_conduction_band_eV": 0.18, "hole_mass_mₑ": 2.3, "hole_masses_by_direction_mₑ": {"along c": 1.4, "along a": 2.4, "along b": 5.8}, "hole_density_of_states_mass_mₑ": 4.8, "effective_density_of_valence_states_at_300_K_per_cm3": 2.7e+20, "valence_top_at": "zone-boundary point k = (0, 1, 0.5)", "distance_to_the_next_valence_band_eV": 0.15}, "ground_state": {"method": "r²SCAN", "program": "dft", "energy_above_hull_meV_per_atom": 9, "magnetic_order": "none"}, "run_times": {"this_property": ["r²SCAN single point with band energies, 2 runs (11 atoms, 72 k-points): 7 s (bands at 1 k-point) and 12 s (bands at 74 k-points) on 4 vCPUs (AMD EPYC).", "r²SCAN single point with band energies, 5 runs (11 atoms, 72 k-points): from 7 s (bands at 224 k-points) to 12 s (bands at 320 k-points) on 16 vCPUs (AMD EPYC), summing to 47 s.", "BoltzTraP2, band interpolation and Boltzmann transport (11 atoms, 6 bands, 787 irreducible k-points): 38 s on 4 vCPUs (Intel Xeon).", "Together these used 16 vCPU-minutes."]}}